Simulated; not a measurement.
{"series": "A molecule breaks one of a surface atom's bonds (the etchant: HBr; the proton's relay: none; the surface: Ge(110), with one H on each top Ge atom; the site: 1; the atom's end groups: H; the atom's bonds to the solid: 3; the kind of bond: one to the solid)", "what_changes": "the bond", "about": "These values are gathered from the members' own records, and the series may have further members that aren't given here. A pair of members is compared in the methods that have both. The methods disagree on it if two put it in opposite orders, each by more than any stated margin, and it's otherwise too close to tell if one is within that margin. Signs are counted likewise. A percentage is null where the mean size is within the margin. Agreement between methods doesn't show that they're right.", "quantities": [{"quantity": "the barrier from the lowest earlier minimum on the surface to the saddle, in eV", "methods_and_checks": ["Plane-wave PAW DFT on slabs in VASP 6.6.1, with no zero-point terms. A learned potential proposed the structures, r²SCAN+rVV10 converged them, and any other method is a single point on those. Where 17 saddles from the same search were set against experiments, mostly for small molecules on silicon and metals, r²SCAN+rVV10's energy from the gas was off by 0.38 eV on average (70% of their mean size), and too low in 16. Against seven measured activation energies of eliminations from silanes, halodisilanes and germanes in the gas, r²SCAN+rVV10 with zero-point terms was off by 0.18 eV on average (8%), and missed our mark on the changes between like reactions (0.28 eV off, or about 100% of their mean size). On those molecules ωB97M-V (7%) and CCSD(T) (5%) met our marks. The highest step of one atom's removal didn't predict the measured activation energies of eight whole etches of Si and SiO₂, and missed our mark. Three of those, all by halogens or their atoms, had a stage for which no path to a stable product was found, and the other five were off by 0.8 eV on average (about 80%). These checks, and any counts of repeated searches, are from calculations in our DFT code, another code. The quickest 26 of 28 steps that were searched afresh in both codes had the same sort of outcome, though in one a search found only a part of the path. Their r²SCAN+rVV10 barriers and other energies differed by a mean 0.018 eV (under 2%), and by at most 0.05 eV but for two reaction energies (0.13 and 0.28 eV), whose searches probably found different products. The other 2 weren't compared. RPBE has no dispersion term, so can put a state that dispersion binds, as it does a large adsorbed molecule, far too high. The methods' agreement is therefore also counted without it. A value “on a cluster” is a hybrid's on the slab, corrected to the named method on a cluster that is cut from it, and so isn't independent of that hybrid's."], "agreement": {"margin": 0.03, "all methods but RPBE and ωB97M-V on a cluster": {"on_each_pair's_order": {"agree": 1, "disagree": 0}}, "all methods": {"on_each_pair's_order": {"agree": 1, "disagree": 0}}, "HSE06-D3(BJ) against r²SCAN+rVV10": {"on_each_pair's_order": {"agree": 1, "disagree": 0}, "mean_difference": 0.1, "mean_absolute_difference_as_percent_of_the_mean_size": 5.5}, "rev-vdW-DF2 against r²SCAN+rVV10": {"on_each_pair's_order": {"agree": 1, "disagree": 0}, "mean_difference": -0.12, "mean_absolute_difference_as_percent_of_the_mean_size": 6.6}, "RPBE against r²SCAN+rVV10": {"on_each_pair's_order": {"agree": 1, "disagree": 0}, "mean_difference": 0.185, "mean_absolute_difference_as_percent_of_the_mean_size": 10.2}, "ωB97M-V on a cluster against r²SCAN+rVV10": {"on_each_pair's_order": {"agree": 1, "disagree": 0}, "mean_difference": 0.29, "mean_absolute_difference_as_percent_of_the_mean_size": 16.1}}}, {"quantity": "the largest rise on the whole way from the reactants to the products, any desorption included, in eV", "methods_and_checks": ["Plane-wave PAW DFT on slabs in VASP 6.6.1, with no zero-point terms. A learned potential proposed the structures, r²SCAN+rVV10 converged them, and any other method is a single point on those. Where 17 saddles from the same search were set against experiments, mostly for small molecules on silicon and metals, r²SCAN+rVV10's energy from the gas was off by 0.38 eV on average (70% of their mean size), and too low in 16. Against seven measured activation energies of eliminations from silanes, halodisilanes and germanes in the gas, r²SCAN+rVV10 with zero-point terms was off by 0.18 eV on average (8%), and missed our mark on the changes between like reactions (0.28 eV off, or about 100% of their mean size). On those molecules ωB97M-V (7%) and CCSD(T) (5%) met our marks. The highest step of one atom's removal didn't predict the measured activation energies of eight whole etches of Si and SiO₂, and missed our mark. Three of those, all by halogens or their atoms, had a stage for which no path to a stable product was found, and the other five were off by 0.8 eV on average (about 80%). These checks, and any counts of repeated searches, are from calculations in our DFT code, another code. The quickest 26 of 28 steps that were searched afresh in both codes had the same sort of outcome, though in one a search found only a part of the path. Their r²SCAN+rVV10 barriers and other energies differed by a mean 0.018 eV (under 2%), and by at most 0.05 eV but for two reaction energies (0.13 and 0.28 eV), whose searches probably found different products. The other 2 weren't compared. RPBE has no dispersion term, so can put a state that dispersion binds, as it does a large adsorbed molecule, far too high. The methods' agreement is therefore also counted without it. A value “on a cluster” is a hybrid's on the slab, corrected to the named method on a cluster that is cut from it, and so isn't independent of that hybrid's."], "agreement": {"margin": 0.03, "all methods but RPBE and ωB97M-V on a cluster": {"on_each_pair's_order": {"agree": 1, "disagree": 0}}, "all methods": {"on_each_pair's_order": {"agree": 1, "disagree": 0}}, "HSE06-D3(BJ) against r²SCAN+rVV10": {"on_each_pair's_order": {"agree": 1, "disagree": 0}, "mean_difference": 0.1, "mean_absolute_difference_as_percent_of_the_mean_size": 5.5}, "rev-vdW-DF2 against r²SCAN+rVV10": {"on_each_pair's_order": {"agree": 1, "disagree": 0}, "mean_difference": -0.12, "mean_absolute_difference_as_percent_of_the_mean_size": 6.6}, "RPBE against r²SCAN+rVV10": {"on_each_pair's_order": {"agree": 1, "disagree": 0}, "mean_difference": 0.225, "mean_absolute_difference_as_percent_of_the_mean_size": 12.5}, "ωB97M-V on a cluster against r²SCAN+rVV10": {"on_each_pair's_order": {"agree": 1, "disagree": 0}, "mean_difference": 0.29, "mean_absolute_difference_as_percent_of_the_mean_size": 16.1}}}, {"quantity": "the saddle's energy from the gas, in eV", "methods_and_checks": ["Plane-wave PAW DFT on slabs in VASP 6.6.1, with no zero-point terms. A learned potential proposed the structures, r²SCAN+rVV10 converged them, and any other method is a single point on those. Where 17 saddles from the same search were set against experiments, mostly for small molecules on silicon and metals, r²SCAN+rVV10's energy from the gas was off by 0.38 eV on average (70% of their mean size), and too low in 16. Against seven measured activation energies of eliminations from silanes, halodisilanes and germanes in the gas, r²SCAN+rVV10 with zero-point terms was off by 0.18 eV on average (8%), and missed our mark on the changes between like reactions (0.28 eV off, or about 100% of their mean size). On those molecules ωB97M-V (7%) and CCSD(T) (5%) met our marks. The highest step of one atom's removal didn't predict the measured activation energies of eight whole etches of Si and SiO₂, and missed our mark. Three of those, all by halogens or their atoms, had a stage for which no path to a stable product was found, and the other five were off by 0.8 eV on average (about 80%). These checks, and any counts of repeated searches, are from calculations in our DFT code, another code. The quickest 26 of 28 steps that were searched afresh in both codes had the same sort of outcome, though in one a search found only a part of the path. Their r²SCAN+rVV10 barriers and other energies differed by a mean 0.018 eV (under 2%), and by at most 0.05 eV but for two reaction energies (0.13 and 0.28 eV), whose searches probably found different products. The other 2 weren't compared. RPBE has no dispersion term, so can put a state that dispersion binds, as it does a large adsorbed molecule, far too high. The methods' agreement is therefore also counted without it. A value “on a cluster” is a hybrid's on the slab, corrected to the named method on a cluster that is cut from it, and so isn't independent of that hybrid's."], "agreement": {"margin": 0.03, "all methods but RPBE and ωB97M-V on a cluster": {"on_each_pair's_order": {"agree": 1, "disagree": 0}}, "all methods": {"on_each_pair's_order": {"agree": 1, "disagree": 0}}, "HSE06-D3(BJ) against r²SCAN+rVV10": {"on_each_pair's_order": {"agree": 1, "disagree": 0}, "mean_difference": 0.035, "mean_absolute_difference_as_percent_of_the_mean_size": 2.1}, "rev-vdW-DF2 against r²SCAN+rVV10": {"on_each_pair's_order": {"agree": 1, "disagree": 0}, "mean_difference": -0.14, "mean_absolute_difference_as_percent_of_the_mean_size": 8.5}, "RPBE against r²SCAN+rVV10": {"on_each_pair's_order": {"agree": 1, "disagree": 0}, "mean_difference": 0.38, "mean_absolute_difference_as_percent_of_the_mean_size": 23.0}, "ωB97M-V on a cluster against r²SCAN+rVV10": {"on_each_pair's_order": {"agree": 1, "disagree": 0}, "mean_difference": 0.3, "mean_absolute_difference_as_percent_of_the_mean_size": 18.2}}}, {"quantity": "the adsorption energy, in eV", "methods_and_checks": ["Plane-wave PAW DFT on slabs in VASP 6.6.1, with no zero-point terms. A learned potential proposed the structures, r²SCAN+rVV10 converged them, and any other method is a single point on those. Where 17 saddles from the same search were set against experiments, mostly for small molecules on silicon and metals, r²SCAN+rVV10's energy from the gas was off by 0.38 eV on average (70% of their mean size), and too low in 16. Against seven measured activation energies of eliminations from silanes, halodisilanes and germanes in the gas, r²SCAN+rVV10 with zero-point terms was off by 0.18 eV on average (8%), and missed our mark on the changes between like reactions (0.28 eV off, or about 100% of their mean size). On those molecules ωB97M-V (7%) and CCSD(T) (5%) met our marks. The highest step of one atom's removal didn't predict the measured activation energies of eight whole etches of Si and SiO₂, and missed our mark. Three of those, all by halogens or their atoms, had a stage for which no path to a stable product was found, and the other five were off by 0.8 eV on average (about 80%). These checks, and any counts of repeated searches, are from calculations in our DFT code, another code. The quickest 26 of 28 steps that were searched afresh in both codes had the same sort of outcome, though in one a search found only a part of the path. Their r²SCAN+rVV10 barriers and other energies differed by a mean 0.018 eV (under 2%), and by at most 0.05 eV but for two reaction energies (0.13 and 0.28 eV), whose searches probably found different products. The other 2 weren't compared. RPBE has no dispersion term, so can put a state that dispersion binds, as it does a large adsorbed molecule, far too high. The methods' agreement is therefore also counted without it. A value “on a cluster” is a hybrid's on the slab, corrected to the named method on a cluster that is cut from it, and so isn't independent of that hybrid's."], "agreement": {"margin": 0.03, "all methods but RPBE and ωB97M-V on a cluster": {"on_each_pair's_order": {"agree": 0, "disagree": 0, "too_close_to_tell": 1}}, "all methods": {"on_each_pair's_order": {"agree": 0, "disagree": 0, "too_close_to_tell": 1}}, "HSE06-D3(BJ) against r²SCAN+rVV10": {"on_each_pair's_order": {"agree": 0, "disagree": 0, "too_close_to_tell": 1}, "mean_difference": -0.055, "mean_absolute_difference_as_percent_of_the_mean_size": 35.5}, "rev-vdW-DF2 against r²SCAN+rVV10": {"on_each_pair's_order": {"agree": 0, "disagree": 0, "too_close_to_tell": 1}, "mean_difference": -0.02, "mean_absolute_difference_as_percent_of_the_mean_size": 12.9}, "RPBE against r²SCAN+rVV10": {"on_each_pair's_order": {"agree": 0, "disagree": 0, "too_close_to_tell": 1}, "mean_difference": 0.195, "mean_absolute_difference_as_percent_of_the_mean_size": 125.8}, "ωB97M-V on a cluster against r²SCAN+rVV10": {"on_each_pair's_order": {"agree": 0, "disagree": 0, "too_close_to_tell": 1}, "mean_difference": 0.005, "mean_absolute_difference_as_percent_of_the_mean_size": 3.2}}}, {"quantity": "the reaction energy, in eV"}]}